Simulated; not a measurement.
{"fragment": "Si2Cl6", "formula": "Si2Cl6", "covered_by": "Si*, 3 in the cell, or 2.6 a nm²", "face": "NiSi(111)", "about": "Part of a network of reactions for the thermal atomic layer deposition of NiSi on itself. The slab was cut from the crystal at rev-vdW-DF2's lattice (a = 5.156, b = 3.364, c = 5.600 Å), and is 8.2 Å thick, with its lowest 57% of atoms held and Ni and Si outermost. In rev-vdW-DF2 it had the lowest surface energy, by only 1 to 3%, of 39 endings of 9 low-index faces that aren't polar, each in its smallest cell, at chemical potentials midway between those of the film's equilibria with its two neighbouring solids. In rev-vdW-DF2's tests of this slab with Cl, CO and an adatom, a finer k-mesh than the energies' moved an energy of adsorption by up to 0.01 eV (0.8%), a wider cell (where the site was the same) by 0.009 eV (0.7%), and more held layers by 0.03 eV (2.3%), where the percentages are of those energies' mean size.", "method": "Plane-wave PAW DFT in our DFT code. rev-vdW-DF2 made the structures and vibrations, from starts that learned potentials proposed, and r²SCAN+rVV10, optB88-vdW and RPBE are single points on those structures. optB88-vdW is close kin to rev-vdW-DF2, so their agreement shows little. RPBE has no dispersion, so it binds large fragments too weakly, to the slab and to each other. A star marks what is adsorbed. Energies are electronic, with no zero-point energy unless they say so. PET-MAD ran with D3 dispersion. The slab is Ni42Si48, with its lowest 51 atoms held, in a cell of 1.16 nm² by 27.5 Å, with a dipole correction. Its k-mesh is 2×2 shifted for structures and 3×3 shifted for energies, which are extrapolated from a Gaussian smearing of 0.2 eV. Each energy had a search for lower electronic states. rev-vdW-DF2's also tested for a magnet, and the other methods have spin only where it found one. In a bond or a structure the slab's atoms are marked (s) and the layer's (l), and z is from the slab's highest atom under the layer alone. Atoms count as bonded within 1.22 times the sum of their covalent radii plus 0.1 Å, and hollows of different stacking aren't told apart. Wavenumbers are with the slab held still, so by the reduced mass the stretch of a bond to one of its atoms is too low, by up to about half where that atom is much the lighter. The layer is held still too, so the stretch of a heavy atom's bond to one of its light atoms can be several times too low. The layer serves as the surface. Its atoms stay near their places in the lowest arrangement found in which all touch the slab, and none of the slab's moves by over about 1.8 Å. Each energy is taken against that layer alone. Whatever the equation names is added to the whole layer. Whether such a layer would form, or last at a process's temperature, isn't tested here.", "the_layer_alone_in_rev-vdW-DF2": {"copies_by_their_bonds": {"Si to 2 Ni and 3 Si": 3}}, "known_errors": ["Against 9 binding energies of H, O and small molecules on Ru, Rh and Ir, derived from measurements, the mean absolute error was 0.33 eV (29% of the mean size) in rev-vdW-DF2, 0.49 (43%) in r²SCAN+rVV10, 0.33 (29%) in optB88-vdW and 0.29 (25%) in RPBE. In rev-vdW-DF2, all of them were too strong. RPBE's error is mostly that of NH₃ and two alkanes, which it binds too weakly or not at all. In rev-vdW-DF2, 7 differences between them of over 0.2 eV (0.61 on average) were 25% off, and 100% had the right sign. So rev-vdW-DF2 missed our pass mark (0.2 eV and 25%, with differences under 50% off and 85% right in sign). Trends between faces are barely tested. No measured case had a halogen, a precursor or a large ligand, or was on Mo or a compound.", "That check is of clean faces. Among spectators only two values were checked, water's binding among O on Ru and CO's barrier to burning among O on Rh (with 0.44 of a layer, against the measured 0.5), and the mean absolute error was 0.18 eV (20% of the mean size) in rev-vdW-DF2, 0.33 (37%) in r²SCAN+rVV10, 0.18 (21%) in optB88-vdW and 0.27 (30%) in RPBE. These are too few for a pass.", "A lower arrangement may exist. A fragment that is no step's reactant has seldom had such a start.", "Of 161 random states and tops on covered faces, a search twice as long from another seed found one lower by over 0.1 eV for 29 (18%), by 1.12 eV at most, and only a higher one for 25. It found one for 1 of the 2 that had none.", "In 14 random cases with no spin in the narrower cells, VASP's r²SCAN+rVV10 gave the saddles' heights over their two ends within 0.008 eV of this program's on average (1.0% of their mean size), and 0.04 eV at worst."], "search": "The learned potential PET-MAD relaxed 112 starts, and then 96 changes to the lowest. The starts brought the free molecule down onto the layer, so a lower form may lie behind a barrier. Another learned potential relaxed the lowest again, with more starts. DFT relaxed 5 of the proposed structures.", "reaction": "Si2Cl6(g) → Si2Cl6*", "its_energy_eV": {"covered": {"rev-vdW-DF2": -0.54, "r²SCAN+rVV10": -0.55, "optB88-vdW": -0.7, "RPBE": 0.37, "range": "1.07 eV, 198% of their mean size (0.16 eV without RPBE)", "signs": "differ, but only by RPBE's"}, "clean": {"rev-vdW-DF2": -0.54, "r²SCAN+rVV10": -0.58, "optB88-vdW": -0.71, "RPBE": 0.39}}, "rise_from_the_clean_face_eV": {"rev-vdW-DF2": 0.01, "r²SCAN+rVV10": 0.03, "optB88-vdW": 0.0, "RPBE": -0.02, "range": "0.05 eV, of values near zero (0.03 eV without RPBE)", "signs": "too near zero to tell"}, "in_rev-vdW-DF2": {"bonded": "no bond to the slab", "bonded_on_the_clean_face": "no bond to the slab", "bonds_to_the_slab_Å": "none, and the nearest contact is 3.57 Å", "own_bonds_Å": {"Cl1–Si2": 2.05, "Si2–Cl3": 2.05, "Si2–Cl4": 2.05, "Si2–Si5": 2.36, "Si5–Cl6": 2.05, "Si5–Cl7": 2.05, "Si5–Cl8": 2.05}, "bader_charge_e": -0.07, "bader_charges_e": {"Cl1": -0.71, "Si2": 2.15, "Cl3": -0.74, "Cl4": -0.73, "Si5": 2.14, "Cl6": -0.73, "Cl7": -0.73, "Cl8": -0.71}, "work_function_eV": {"the_layer_alone": 4.85, "with_it": 4.7}, "wavenumbers_cm-1": "8 13 17 22 25 34 35 70 72 114 115 126 162 166 196 198 225 326 429 557 558 568 582 585", "structure_Å": "Cl1 0.00 0.00 6.20; Si2 -0.70 0.43 4.33; Cl3 0.87 0.34 3.01; Cl4 -2.10 -0.96 3.79; Si5 -1.65 2.59 4.33; Cl6 -0.28 3.95 3.65; Cl7 -3.31 2.64 3.12; Cl8 -2.22 3.07 6.23"}, "run_times": ["a search for a fragment's layers with the learned potential PET-MAD (111 atoms): 1,681 s on 16 vCPUs (AMD EPYC).", "anneals by molecular dynamics, and relaxations with a learned potential, and not DFT (93 atoms): 109 s on one shared H100.", "relaxations with a learned potential, and not DFT, 2 runs (93 to 101 atoms): 1 to 16 s each on one shared H100.", "rev-vdW-DF2 relaxation of a slab in our DFT code, 7 runs (93 to 101 atoms): 56 to 828 s each on 16 vCPUs (AMD EPYC, Intel Xeon).", "rev-vdW-DF2 single point on a slab in our DFT code, with a search for lower electronic states, 4 runs (93 to 101 atoms): 30 to 996 s each on 16 vCPUs (AMD EPYC, Intel Xeon).", "a search for a fragment's poses with the learned potential PET-MAD (101 atoms): 1,046 s on 16 vCPUs (Intel Xeon).", "r²SCAN+rVV10 single point on a slab in our DFT code, with a search for lower electronic states, 2 runs (93 to 101 atoms): 312 to 434 s each on 16 vCPUs (Intel Xeon).", "optB88-vdW single point on a slab in our DFT code, with a search for lower electronic states, 2 runs (93 to 101 atoms): 59 to 116 s each on 16 vCPUs (AMD EPYC).", "RPBE single point on a slab in our DFT code, with a search for lower electronic states, 2 runs (93 to 101 atoms): 44 to 69 s each on 16 vCPUs (AMD EPYC).", "rev-vdW-DF2 force constants of an adsorbate by finite differences in our DFT code, 2 runs (101 atoms): 420 to 2,690 s each on 16 vCPUs (AMD EPYC, Intel Xeon)."]}